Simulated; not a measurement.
{"formula": "Zr3O3N2", "space_group": "Cm", "property": "lattice thermal conductivity", "of": {"temperature_K": 600}, "method": {"name": "the phonons' Boltzmann equation with three-phonon, four-phonon and isotope scattering, and wave-like tunnelling between branches, on forces from r²SCAN", "program": "The DFT code, phono3py 4.13 and FourPhonon 1.3, with our own scripts for the force constants", "known_error": "In our test of r²SCAN near 300 K on 44 crystals that are bonded in three dimensions, it lay typically 13% above single crystals' measured values and 50% above polycrystals', and one in ten was off by a factor of 2."}, "notes": ["The crystal is taken as perfectly ordered, and any mixing of its elements on one kind of site, as in a solid solution, would usually lower the conductivity, and greatly if their masses differ widely.", "The conductivity is a mean over directions, for the perfect lattice as it is at 0 K, whether or not that survives to this temperature.", "The force constants were fitted to the forces in 142 randomly displaced supercells, with Born charges found by perturbation theory with r²SCAN.", "The strongest bonds set the cubic forces' share, which says little of a loosely held atom.", "The carriers' medians are weighted by the heat that each mode carries, and that of the free path needn't be the product of the other two. These medians follow whichever modes still carry the heat, so more scattering can raise them.", "Branches are counted from the lowest at each wavevector.", "The phonons' mesh has 550 wavevectors, and a listed mode's share of the heat is that of all its equivalent wavevectors together. The modes nearest Γ also stand for the longer waves that the mesh misses, so their shares, and those of the lowest frequencies, depend on the mesh.", "Tunnelling between branches is in the conductivity, and is left out of the shares of the heat and of the medians.", "The grains' walls are taken to scatter every phonon. The values by axis within one grain have the bulk crystal's tunnelling.", "An element's sites are numbered in the order in which the structure lists them.", "Wavevectors q are in the reciprocal axes of the conventional cell.", "The remaining notes are on the crystal's structure and ground state.", "The gap in r²SCAN is typically 20 to 30% too narrow, by our tests."], "structure": {"cell": {"a": 10.599, "b": 4.053, "c": 10.655, "beta": 90.39}, "sites": [["Zr", "2a", 0, 0, 0], ["Zr", "2a", 0.0025, 0, 0.3707], ["Zr", "2a", 0.0473, 0, 0.6823], ["Zr", "2a", 0.665, 0, 0.1903], ["Zr", "2a", 0.7147, 0, 0.4939], ["Zr", "2a", 0.7173, 0, 0.8711], ["O", "2a", 0.5504, 0, 0.0058], ["O", "2a", 0.6104, 0, 0.6866], ["O", "2a", 0.8093, 0, 0.046], ["O", "2a", 0.8124, 0, 0.3187], ["O", "2a", 0.8975, 0, 0.8155], ["O", "2a", 0.9018, 0, 0.5503], ["N", "2a", 0.0934, 0, 0.1785], ["N", "2a", 0.1531, 0, 0.8607], ["N", "2a", 0.1578, 0, 0.516], ["N", "2a", 0.5596, 0, 0.3595]], "relaxed_in": "r²SCAN", "starting_structure": "a calculated one from the Materials Project"}, "values": {"conductivity_W_per_m_K": 6.5, "conductivity_by_axis_W_per_m_K": {"a": 5.1, "b": 7.0, "c": 7.4}, "isotopically_pure_conductivity_W_per_m_K": 6.5, "conductivity_in_100_nm_grains_W_per_m_K": 4.5, "conductivity_by_axis_within_one_100_nm_grain_W_per_m_K": {"a": 3.6, "b": 5.0, "c": 4.9}, "frequency_below_which_heat_is_carried_in_100_nm_grains_cm-1": {"50%": 89, "90%": 259}, "percent_of_heat_by_the_lowest_three_branches_in_100_nm_grains": 63, "lattice_thermal_diffusivity_mm2_per_s": 2.4, "isochoric_heat_capacity_MJ_per_m3_K": 2.67, "heat_carriers": {"median_free_path_nm": 39, "median_speed_km_per_s": 3.7, "median_lifetime_ps": 8.7, "percent_of_heat_capacity_that_carries_half_the_heat": 0.66}, "frequency_below_which_heat_is_carried_cm-1": {"50%": 69, "90%": 217}, "percent_of_heat_by_frequency_cm-1": {"0 to 50": 32, "50 to 100": 38, "100 to 150": 13, "150 to 200": 4, "200 to 250": 5, "250 to 300": 2, "over 300": 5}, "percent_of_heat_by_branch": {"1": 32, "2": 25, "3": 18, "4": 4, "5": 4, "6": 1, "7 to 48": 16}, "modes_that_carry_the_most_heat": [{"branch": 2, "at": "q = (0, 0, 1/5)", "equivalent_wavevectors": 2, "frequency_cm-1": 28, "speed_km_per_s": 4.5, "lifetime_ps": 100, "percent_of_heat": 3.8}, {"branch": 2, "at": "q = (0, 1/11, 0)", "equivalent_wavevectors": 2, "frequency_cm-1": 34, "speed_km_per_s": 4.3, "lifetime_ps": 63, "percent_of_heat": 2.9}, {"branch": 1, "at": "q = (0, 1/11, 0)", "equivalent_wavevectors": 2, "frequency_cm-1": 16, "speed_km_per_s": 2.6, "lifetime_ps": 160, "percent_of_heat": 2.5}, {"branch": 3, "at": "q = (1/5, 0, 0)", "equivalent_wavevectors": 2, "frequency_cm-1": 49, "speed_km_per_s": 7.8, "lifetime_ps": 19, "percent_of_heat": 2.2}, {"branch": 1, "at": "q = (1/5, 0, 0)", "equivalent_wavevectors": 2, "frequency_cm-1": 16, "speed_km_per_s": 2.4, "lifetime_ps": 190, "percent_of_heat": 2.2}, {"branch": 1, "at": "q = (1/5, 0, 1/5)", "equivalent_wavevectors": 2, "frequency_cm-1": 32, "speed_km_per_s": 4.1, "lifetime_ps": 68, "percent_of_heat": 1.9}, {"branch": 3, "at": "q = (0, 1/11, 1/5)", "equivalent_wavevectors": 4, "frequency_cm-1": 75, "speed_km_per_s": 7.3, "lifetime_ps": 9.2, "percent_of_heat": 1.9}, {"branch": 3, "at": "q = (1/5, 1/11, 0)", "equivalent_wavevectors": 4, "frequency_cm-1": 69, "speed_km_per_s": 6.8, "lifetime_ps": 9.3, "percent_of_heat": 1.6}], "heat_capacity_weighted_anharmonic_linewidth_percent_of_frequency": 4.0, "cubic_forces_at_classical_thermal_displacements_percent_of_harmonic": 18, "four_phonon_percent_of_heat_carrying_phonons_scattering": 10, "tunnelling_percent_of_conductivity": 12}, "ground_state": {"method": "r²SCAN", "program": "dft", "energy_above_hull_meV_per_atom": 3, "magnetic_order": "none"}, "notes_on_the_results": {"notes": ["The conductivity would be 11% higher without four-phonon scattering, and unchanged in the relaxation-time approximation.", "Our own correction for the longest sound waves, which phono3py's mesh samples poorly, gives 13% of the conductivity.", "Tunnelling isn't calculated again for the mean values without four-phonon scattering, with one isotope of each element and in grains, but is held at 0.75 W/(m K).", "By the fitted force constants, the lowest optical mode at Γ is 115 cm⁻¹, moving the atoms mostly along b, with 77% of its kinetic energy on Zr (28% on Zr6 and 19% on Zr2) and 19% on O; and the lowest mode of the waves that double the cell, at the zone-boundary point q = (1, 0, 0), is 53 cm⁻¹, moving the atoms mostly along b, with 85% of its kinetic energy on Zr (15% on Zr3 and 14% on Zr4).", "A separate calculation of its harmonic spectrum, by frozen waves, found no imaginary mode at its own wavevectors."]}, "run_times": {"this_property": ["Drawing of randomly displaced supercells: 3 s on 4 vCPUs (Intel Xeon).", "r²SCAN single point, 24 runs: from 13 s (48 atoms, 3 k-points) to 25 s (48 atoms, 2×2×2 k-mesh) on 4 vCPUs (AMD EPYC), summing to 8.6 min.", "r²SCAN single point, 122 runs: from 8 s (80 atoms, 3 k-points) to 27 s (80 atoms, 12 k-points) on 16 vCPUs (AMD EPYC), summing to 28 min.", "r²SCAN DFPT permittivity and Born charges with their ground state (16 atoms, 48 k-points, further k-points of its own for the field's response): 18 s on 16 vCPUs (AMD EPYC).", "phono3py and FourPhonon, phonon Boltzmann transport with three-phonon scattering and randomly sampled four-phonon processes, after a fit of force constants to given forces (16 atoms, 550 three-phonon q-points): 8.6 min on 16 vCPUs (Intel Xeon).", "Together these used 10 vCPU-hours."]}}